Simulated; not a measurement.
{"material": "P-6m2 MoP(10-11) on Fd-3m NdMg₂(110)", "family": "joints between two conductors", "design": {"substrate": "NdMg2", "film": "MoP", "fit": 1}, "method": "One abrupt interface between two stoichiometric slabs in vacuum, at 0 K, with the film strained to the substrate. Indices are on the axes of each space group's standard setting. Each crystal was relaxed beforehand in r²SCAN+rVV10 in VASP. The learned potential PET-MAD ranked its faces and endings, and with D3 chose the arrangement, and but for magnetic metals and some other magnets set the film's thinning and inner displacements and each slab's far face, which DFT holds as they are. r²SCAN+rVV10 in our DFT code (PAW, 480 eV, dipole correction) relaxed up to 6 Å on each side of the interface, and the same atoms of each slab alone, for up to three pairs of endings. The values are those of the pair with the highest work of separation less the cost of its two cuts, which is the potential's less what the bare slabs gain in DFT.", "check_against_measurements": {"summary": "The works were compared with published values for 30 pairs. The 6 pairs of solid elements, whose values rest on estimated surface energies, were 0.27 J/m² off (root mean square), but the 24 of a metal on a carbide, nitride or boride, mostly measured as liquid drops and then raised by 28% (the median by which the solid metals' calculated surface energies exceed their liquids' measured surface tensions), were 1.3 J/m² too high on average, and their differences hardly beat predicting none (1.15 against 1.26 J/m²). The work functions of 41 faces, nearly all of elements, were 0.31 eV off, and 0.11 eV too low on average. Works between other compounds, and the distance, are unchecked. About a fifth of the library was added after this comparison: most of its magnets, ordered alloys and semimetals, every crystal of over 24 atoms, and those with Pr, Nd or a noble gas.", "properties": {"work of separation": {"bar": "missed, with an error in a change of 1.18 J/m², against a bar of 0.45 and 1.44 for predicting no change", "least_change_taken_as_resolved": "1.45 J/m²"}, "contact potential": {"bar": "missed, with an error in a change of 0.41 eV, against a bar of 0.30 and 0.82 for predicting no change", "least_change_taken_as_resolved": "0.45 eV"}}}, "warnings": ["The 4f electrons of Nd are held in the core, as for a trivalent atom, by pslibrary's PAW files with an added f projector that was set by agreement with VASP.", "Nothing tests how far the two crystals would react in time, or whether this interface could be grown. Other faces, endings or oxygen contents can give very different values."], "caution": "Some of these results are doubtful; see the notes after them.", "substrate": {"formula": "NdMg2", "space_group": "Fd-3m", "lattice_lengths_A": [8.653, 8.653, 8.653], "face": "(110)", "cells_in_the_ending": 1, "outer_planes_before_relaxing": "Mg, Nd₂Mg₂ at 1.5 Å (the cut goes through a plane of Mg₂, and leaves it partly filled, with Mg)", "on_the_relaxed_bare_face": "each element's outermost atom lies at a depth of 0.0 Å for Mg and 1.5 Å for Nd", "bare_work_function_eV": 3.59}, "film": {"formula": "MoP", "space_group": "P-6m2", "lattice_lengths_A": [3.229, 3.229, 3.18], "face": "(10-11)", "cells_in_the_ending": 1, "outer_planes_before_relaxing": "Mo, P at 0.4 Å, Mo at 2.1 Å, P at 2.5 Å", "on_the_relaxed_bare_face": "each element's outermost atom lies at a depth of 0.0 Å for Mo and 0.0 Å for P", "note": "The lattice lengths are the unstrained crystal's, and the bare levels the strained film's.", "bare_work_function_eV": 4.25}, "fit": "8 cells of MoP(10-11) on 2 of NdMg₂(110), with [11-2-3] along [001], in 105.9 Å² and 144 atoms; the film is strained by +1.4% and −4.5% in the plane and +1.1% along its normal", "values": {"work_of_separation_J_per_m2": 2.79, "shortest_distance_across_A": 2.63, "contact_potential_eV": 0.66}, "standard_errors": {"work_of_separation_J_per_m2": 0.07, "contact_potential_eV": 0.17, "shortest_distance_across_A": 0.08}, "definitions": {"work_of_separation_J_per_m2": "The energy to part the interface into two relaxed slabs, with the film still strained.", "shortest_distance_across_A": "The shortest distance between an atom of the substrate and one of the film.", "contact_potential_eV": "The film's work function less the substrate's, on the bare faces that join.", "standard_errors": "Rough allowances for tied endings, a field in a slab, charge in r²SCAN's bands or a semimetal's gap on the k-mesh. They aren't statistical, and leave out the method's own error."}, "search": ["the learned potential PET-MAD, with D3's dispersion, relaxed 32 placings of 3 pairs of endings, and has a work of separation of 2.79 J/m² for this one", "NdMg₂ ends, before relaxing and in one cell of its face, in Mg, Nd₂Mg₂ at 1.5 Å (the cut goes through a plane of Mg₂, and leaves it partly filled, with Mg)", "MoP ends, before relaxing and in one cell of its face, in Mo, P at 0.4 Å, Mo at 2.1 Å, P at 2.5 Å", "the potential has no spin, and was given La in place of Nd"], "other_endings": ["in the same DFT with NdMg₂ ending in Nd₂Mg₂, Mg₂ at 1.5 Å, which ranks 0.06 J/m² behind: contact potential +1.00 eV and work of separation 2.73 J/m², with a bare work function of 3.25 eV for NdMg₂ and P–Mg nearest across (its joined cell's furthest atom, of Nd, moved 0.48 Å)", "in the same DFT with NdMg₂ ending in Mg₂, Nd₂Mg₂ at 1.5 Å, which ranks 0.13 J/m² behind: contact potential +0.61 eV and work of separation 2.65 J/m², with a bare work function of 3.64 eV for NdMg₂ and P–Mg nearest across (its joined cell's furthest atom, of Mg, moved 1.02 Å)", "another pair of endings ties with the first, in this ranking or in the potential's alone, so its values could have come first"], "bonding": "shortest distance across 2.63 Å (P–Mg, the film's atom first); contacts within 1.17 times their covalent radii and 0.7 Å of both atoms' shortest: P–Mg 6.6 per nm² at 2.63–2.88 Å, Mo–Mg 12.3 per nm² at 2.74–3.11 Å, P–Nd 7.6 per nm² at 2.85–3.14 Å, Mo–Nd 6.6 per nm² at 2.85–3.50 Å", "structure": {"cell_A": [[0.0, 8.653, 0.0], [-12.237, 0.0, 0.0], [0.0, 0.0, 38.4]], "symbols": "Mg Nd Nd Mg Mg Mg Mg Nd Nd Mg Mg Mg Mg Nd Nd Mg Mg Mg Mg Nd Nd Mg Mg Mg Mg Nd Nd Mg Mg Mg Mg Nd Nd Mg Mg Mg Mg Nd Nd Mg Mg Mg Mg Nd Nd Mg Mg Mg P Mo P Mo P Mo P Mo P Mo P Mo P Mo P Mo P Mo P Mo P Mo P Mo P Mo P Mo P Mo P Mo P Mo P Mo P Mo P Mo P Mo P Mo P Mo P Mo P Mo P Mo P Mo P Mo P Mo P Mo P Mo P Mo P Mo P Mo P Mo P Mo P Mo P Mo P Mo P Mo P Mo P Mo P Mo P Mo P Mo P Mo P Mo P Mo", "substrate_atoms": 48, "positions_from_the_learned_potential_A": [[-6.12, 7.79, 7.12], [-12.23, 2.2, 8.67], [-3.06, 0.04, 8.59], [-1.54, 5.49, 8.57], [-4.6, 5.49, 8.57], [-3.06, 3.24, 10.01], [-6.12, 7.63, 10.12], [-3.06, 6.5, 11.62], [-6.12, 4.29, 11.55], [-4.58, 1.09, 11.64], [-1.54, 1.1, 11.64], [-6.12, 7.57, 13.19], [-3.06, 3.24, 13.19], [-6.04, 2.15, 14.84], [-3.08, 8.62, 14.8], [-1.52, 5.35, 14.66], [-4.62, 5.42, 14.77], [-3.03, 3.11, 16.02], [-6.3, 7.69, 16.14], [-2.9, 6.09, 17.96], [-6.41, 4.94, 18.04], [-4.54, 0.05, 18.02], [-1.41, 0.68, 17.94], [-3.74, 2.61, 18.63], [-0.0, 7.79, 7.12], [-6.12, 2.2, 8.67], [-9.18, 0.04, 8.59], [-7.65, 5.49, 8.57], [-10.72, 5.49, 8.57], [-9.18, 3.24, 10.01], [-0.0, 7.63, 10.12], [-9.18, 6.5, 11.62], [-0.0, 4.29, 11.55], [-10.7, 1.09, 11.64], [-7.65, 1.1, 11.64], [0.0, 7.57, 13.19], [-9.18, 3.24, 13.19], [-12.19, 2.09, 14.84], [-9.21, 0.06, 14.77], [-7.68, 5.45, 14.71], [-10.71, 5.39, 14.79], [-9.05, 3.25, 16.15], [-0.04, 7.48, 16.22], [-9.4, 7.38, 17.88], [-0.42, 3.92, 17.9], [-10.54, 1.55, 17.93], [-7.22, 1.49, 18.13], [-9.59, 4.33, 18.75], [-3.04, 5.46, 31.28], [-3.97, 7.62, 30.74], [-2.21, 7.58, 29.11], [-3.1, 5.41, 28.73], [-1.34, 5.41, 26.99], [-2.24, 7.57, 26.62], [-3.53, 6.48, 24.87], [-1.37, 5.4, 24.54], [-2.66, 8.63, 22.76], [-3.57, 6.47, 22.42], [-1.73, 6.45, 20.55], [-11.85, 5.33, 20.42], [-6.1, 0.05, 31.28], [-7.03, 2.22, 30.74], [-5.26, 2.17, 29.11], [-6.16, 0.0, 28.73], [-4.4, 8.65, 26.99], [-5.3, 2.16, 26.62], [-6.59, 1.06, 24.87], [-4.44, 8.64, 24.52], [-5.71, 3.19, 22.81], [-6.64, 1.04, 22.42], [-4.86, 0.97, 20.51], [-2.71, 8.58, 20.39], [-3.04, 1.14, 31.28], [-3.97, 3.3, 30.74], [-2.21, 3.26, 29.11], [-3.1, 1.08, 28.73], [-1.34, 1.08, 26.99], [-2.24, 3.24, 26.62], [-3.53, 2.14, 24.86], [-1.37, 1.07, 24.52], [-2.66, 4.29, 22.81], [-3.57, 2.13, 22.42], [-1.74, 2.09, 20.38], [-11.87, 0.97, 20.37], [-6.1, 4.38, 31.28], [-7.03, 6.54, 30.74], [-5.26, 6.5, 29.11], [-6.16, 4.33, 28.73], [-4.4, 4.33, 26.99], [-5.3, 6.49, 26.62], [-6.59, 5.39, 24.88], [-4.43, 4.31, 24.54], [-5.72, 7.54, 22.74], [-6.61, 5.36, 22.45], [-4.77, 5.3, 20.5], [-2.63, 4.27, 20.49], [-9.16, 7.62, 31.28], [-10.09, 1.14, 30.74], [-8.32, 1.09, 29.11], [-9.22, 7.57, 28.73], [-7.46, 7.57, 26.99], [-8.36, 1.08, 26.62], [-9.65, 8.64, 24.86], [-7.49, 7.56, 24.53], [-8.79, 2.11, 22.76], [-9.69, 8.61, 22.42], [-7.85, 8.56, 20.4], [-5.74, 7.44, 20.37], [-9.16, 3.3, 31.28], [-10.09, 5.46, 30.74], [-8.32, 5.42, 29.11], [-9.22, 3.25, 28.73], [-7.46, 3.24, 26.99], [-8.36, 5.41, 26.62], [-9.65, 4.31, 24.87], [-7.5, 3.23, 24.53], [-8.78, 6.45, 22.81], [-9.7, 4.28, 22.42], [-7.86, 4.2, 20.61], [-5.75, 3.14, 20.47], [-12.22, 6.54, 31.28], [-0.91, 0.05, 30.74], [-11.38, 0.01, 29.11], [-0.04, 6.49, 28.73], [-10.52, 6.49, 26.99], [-11.42, 8.65, 26.62], [-0.48, 7.57, 24.87], [-10.56, 6.48, 24.53], [-11.83, 1.06, 22.74], [-0.51, 7.55, 22.41], [-10.91, 7.49, 20.49], [-8.76, 6.39, 20.48], [-12.22, 2.22, 31.28], [-0.91, 4.38, 30.74], [-11.38, 4.34, 29.11], [-0.04, 2.17, 28.73], [-10.52, 2.16, 26.99], [-11.42, 4.33, 26.62], [-0.47, 3.23, 24.86], [-10.55, 2.15, 24.52], [-11.84, 5.38, 22.77], [-0.5, 3.22, 22.42], [-10.99, 3.12, 20.49], [-8.82, 2.04, 20.4]], "relaxed_positions_A": [[-6.12, 7.79, 7.12], [-12.23, 2.2, 8.67], [-3.06, 0.04, 8.59], [-1.54, 5.49, 8.57], [-4.6, 5.49, 8.57], [-3.06, 3.24, 10.01], [-6.12, 7.63, 10.12], [-3.06, 6.5, 11.62], [-6.12, 4.29, 11.55], [-4.58, 1.09, 11.64], [-1.54, 1.1, 11.64], [-6.12, 7.57, 13.19], [-3.06, 3.24, 13.19], [-6.01, 2.17, 14.74], [-3.04, 8.6, 14.75], [-1.51, 5.33, 14.69], [-4.61, 5.41, 14.8], [-3.0, 3.05, 15.96], [-6.27, 7.75, 16.11], [-3.02, 6.16, 17.94], [-6.58, 5.08, 18.07], [-4.46, 0.13, 17.92], [-1.46, 0.7, 17.9], [-3.85, 2.74, 18.58], [-0.0, 7.79, 7.12], [-6.12, 2.2, 8.67], [-9.18, 0.04, 8.59], [-7.65, 5.49, 8.57], [-10.72, 5.49, 8.57], [-9.18, 3.24, 10.01], [-0.0, 7.63, 10.12], [-9.18, 6.5, 11.62], [-0.0, 4.29, 11.55], [-10.7, 1.09, 11.64], [-7.65, 1.1, 11.64], [0.0, 7.57, 13.19], [-9.18, 3.24, 13.19], [-12.11, 2.01, 14.83], [-9.22, -0.05, 14.51], [-7.67, 5.41, 14.77], [-10.66, 5.27, 15.05], [-8.88, 2.94, 16.18], [-0.04, 7.43, 16.27], [-9.26, 7.73, 17.89], [-0.62, 3.9, 17.99], [-10.68, 1.69, 17.92], [-6.98, 1.59, 18.26], [-9.75, 4.57, 18.5], [-3.07, 5.54, 31.24], [-4.0, 7.71, 30.71], [-2.24, 7.66, 29.07], [-3.13, 5.49, 28.69], [-1.37, 5.49, 26.95], [-2.27, 7.65, 26.59], [-3.57, 6.59, 24.82], [-1.42, 5.5, 24.5], [-2.71, 8.74, 22.72], [-3.63, 6.58, 22.36], [-1.8, 6.56, 20.48], [-11.89, 5.48, 20.36], [-6.13, 0.13, 31.24], [-7.06, 2.3, 30.71], [-5.3, 2.26, 29.07], [-6.19, 0.08, 28.69], [-4.43, 8.73, 26.95], [-5.33, 2.24, 26.59], [-6.64, 1.17, 24.82], [-4.49, 8.74, 24.47], [-5.77, 3.3, 22.78], [-6.7, 1.15, 22.34], [-4.92, 1.09, 20.4], [-2.79, 8.7, 20.33], [-3.07, 1.22, 31.24], [-4.0, 3.38, 30.71], [-2.24, 3.34, 29.07], [-3.13, 1.16, 28.69], [-1.37, 1.16, 26.95], [-2.27, 3.32, 26.59], [-3.57, 2.24, 24.83], [-1.42, 1.17, 24.48], [-2.71, 4.4, 22.78], [-3.64, 2.24, 22.36], [-1.8, 2.2, 20.34], [-11.94, 1.12, 20.32], [-6.13, 4.46, 31.24], [-7.06, 6.62, 30.71], [-5.3, 6.58, 29.07], [-6.19, 4.41, 28.69], [-4.43, 4.41, 26.95], [-5.33, 6.57, 26.59], [-6.63, 5.5, 24.83], [-4.48, 4.41, 24.5], [-5.77, 7.65, 22.67], [-6.67, 5.48, 22.39], [-4.83, 5.44, 20.4], [-2.7, 4.39, 20.44], [-9.19, 7.71, 31.24], [-10.12, 1.22, 30.71], [-8.35, 1.17, 29.07], [-9.25, 7.65, 28.69], [-7.49, 7.65, 26.95], [-8.39, 1.16, 26.59], [-9.69, 8.74, 24.82], [-7.53, 7.66, 24.49], [-8.85, 2.23, 22.7], [-9.74, 8.72, 22.36], [-7.94, 8.68, 20.39], [-5.82, 7.58, 20.26], [-9.19, 3.38, 31.24], [-10.12, 5.54, 30.71], [-8.35, 5.5, 29.07], [-9.25, 3.33, 28.69], [-7.49, 3.33, 26.95], [-8.39, 5.49, 26.59], [-9.7, 4.41, 24.83], [-7.55, 3.32, 24.48], [-8.82, 6.54, 22.78], [-9.77, 4.39, 22.36], [-7.94, 4.33, 20.53], [-5.81, 3.28, 20.44], [-12.25, 6.62, 31.24], [-0.94, 0.13, 30.71], [-11.41, 0.09, 29.07], [-0.07, 6.57, 28.69], [-10.55, 6.57, 26.95], [-11.45, 8.73, 26.59], [-0.52, 7.67, 24.82], [-10.61, 6.57, 24.49], [-11.88, 1.18, 22.71], [-0.56, 7.68, 22.36], [-10.95, 7.64, 20.4], [-8.84, 6.51, 20.43], [-12.25, 2.3, 31.24], [-0.94, 4.46, 30.71], [-11.41, 4.42, 29.07], [-0.07, 2.25, 28.69], [-10.55, 2.24, 26.95], [-11.45, 4.41, 26.59], [-0.51, 3.34, 24.82], [-10.6, 2.25, 24.48], [-11.9, 5.5, 22.73], [-0.56, 3.35, 22.36], [-11.04, 3.28, 20.38], [-8.9, 2.19, 20.3]], "largest_force_eV_per_A": 0.045}, "notes_on_the_results": {"warnings": ["The joined cell has rearranged, moving an atom of Mg in NdMg₂ by 1.7 Å, and another search could end elsewhere."]}, "run_times": ["structure search with the learned potential PET-MAD and D3 (144 atoms): 271 s on 16 vCPUs (AMD EPYC).", "r²SCAN+rVV10 relaxation of a slab in our DFT code, 7 runs (48 to 144 atoms): 74 to 1,789 s each on 16 vCPUs (Intel Xeon).", "r²SCAN+rVV10 single point of a slab in our DFT code, 7 runs (48 to 144 atoms): 58 to 744 s each on 16 vCPUs (Intel Xeon)."]}